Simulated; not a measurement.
{"formula": "Mg5RhAu", "space_group": "P4/mmm", "property": "relaxed structure and formation energy", "method": {"name": "r²SCAN", "program": "dft", "known_error": "On alloys and other crystals with few anions or none in our tests, it missed measured formation enthalpies by 0.05 eV per atom and volumes by 1.5% on average. Its competing phases and elements may have used any of our builds. Put on one zero, their energies agreed within 0.13 meV per atom in nine of ten, but about one magnetic run in fifty ended in another state."}, "notes": ["A learned potential took the relaxation's first steps, and DFT finished it. No distortion of lower symmetry was looked for, except any that an order of spins or orbitals brings, so the crystal may be unstable against one.", "The values with spin–orbit coupling rest on a further run, with no atom moved. All the others leave it out.", "The hull is built from a list of measured and predicted phases of these elements, in the same method. Most of those were relaxed by a learned potential and then loosely by DFT, which in a few left the potential's cell as it was.", "In our tests the cohesive energies of 22 transition metals missed by 0.4 eV per atom on average, and a compound carries its elements' errors in proportion.", "The states at the Fermi level are averaged over about 0.1 eV.", "A label such as Mg1 counts that element's sites, in the structure's order.", "The formation energy is relative to hcp Mg, fcc Rh and fcc Au.", "Our list of phases has no other structure of this formula, so none was compared."], "structure": {"cell": {"a": 4.536, "c": 6.513}, "sites": [["Mg", "1a", 0, 0, 0], ["Mg", "4i", 0, 0.5, 0.2818], ["Rh", "1b", 0, 0, 0.5], ["Au", "1c", 0.5, 0.5, 0]], "relaxed_in": "r²SCAN", "before_relaxation": {"source": "a calculated one from the Alexandria database", "space_group": "P4/mmm", "cell": {"a": 4.547, "c": 6.643}, "sites": [["Mg", "1a", 0, 0, 0], ["Mg", "4i", 0, 0.5, 0.2847], ["Rh", "1b", 0, 0, 0.5], ["Au", "1c", 0.5, 0.5, 0]]}}, "values": {"formation_energy_eV_per_atom": -0.362, "energy_above_hull_meV_per_atom": 70, "cohesive_energy_eV_per_atom": 2.85, "band_gap_eV": 0.0, "states_at_fermi_level_per_eV_per_atom": 0.41, "unenhanced_sommerfeld_coefficient_mJ_per_K2_per_mol_of_atoms": 0.96, "density_g_per_cm3": 5.22, "volume_Å3_per_atom": 19.15, "magnetic_order": "none", "formation_energy_with_spin_orbit_eV_per_atom": -0.366, "band_gap_with_spin_orbit_eV": 0.0, "states_at_fermi_level_with_spin_orbit_per_eV_per_atom": 0.4, "dimensions_of_bonding": 3, "is_polar": false, "nearest_neighbours_Å": {"Mg–Rh": 2.68, "Mg–Mg": 2.84, "Mg–Au": 2.92}, "neighbours": {"Mg1": "8 Mg at 2.92 Å, 4 Au at 3.21 Å and 2 Rh at 3.26 Å", "Mg2": "2 Rh at 2.68 Å, 7 Mg (1 at 2.84, 2 at 2.92 and 4 at 3.21 Å) and 2 Au at 2.92 Å", "Rh": "10 Mg (8 at 2.68 and 2 at 3.26 Å)", "Au": "12 Mg (8 at 2.92 and 4 at 3.21 Å) [cuboctahedron]"}, "lowest_mixture_of_other_formulas": [{"formula": "Mg3Au", "space_group": "P6_3cm", "share_of_atoms": 0.571, "formation_energy_eV_per_atom": -0.434, "structure_is_from": "the Materials Project"}, {"formula": "Mg2Rh", "space_group": "I4/mmm", "share_of_atoms": 0.429, "formation_energy_eV_per_atom": -0.429, "structure_is_from": "the Materials Project"}], "energy_above_that_mixture_meV_per_atom": 70}, "notes_on_the_results": {"notes": ["No lower state came from starting with parallel or opposed spins."]}, "run_times": {"relaxation_and_ground_state": ["The learned potential PET-MAD, first guess at the structure, which DFT may not use (7 atoms): 8 s on 4 vCPUs (AMD EPYC).", "r²SCAN single point, 8 runs: from 8 s (7 atoms, 256 k-points, light settings) to 32 s (14 atoms, 128 k-points, spin-polarised, light settings) on 4 vCPUs, summing to 2.2 min.", "r²SCAN single point (14 atoms, 128 k-points, spin-polarised, light settings): 13 s on 16 vCPUs (Intel Xeon).", "r²SCAN relaxation (7 atoms, 294 k-points, 5 steps): 18 s on 4 vCPUs (AMD EPYC).", "r²SCAN single point with band energies (7 atoms, 360 k-points, bands at 157 k-points): 21 s on 4 vCPUs (AMD EPYC).", "r²SCAN single point with density of states (7 atoms, 245 k-points, 1,960-point k-mesh for the density of states): 13 s on 4 vCPUs (Intel Xeon).", "r²SCAN+SOC single point with density of states (7 atoms, 245 k-points, 1,960-point k-mesh for the density of states): 27 s on 16 vCPUs (Intel Xeon).", "Together these used 23 vCPU-minutes."]}}